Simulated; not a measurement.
{"formula": "SrLaMnSbO6", "space_group": "Pc", "property": "electric field gradients and quadrupole couplings", "method": {"name": "r²SCAN+U (U = 1.7 eV on Mn)", "program": "dft", "known_error": "In our tests on 74 crystals, none a known magnet or with a U, 83 quadrupole couplings lay typically 10% from the measured ones, but small ones can be far off, and in four salts with nearly degenerate d orbitals Fe's Mössbauer splittings were mostly 1.6 to 3 times too large."}, "notes": ["The gradients are for atoms at rest. Vzz is the tensor's principal value of largest size. A coupling is the size of eQVzz/h, for the isotope's tabulated quadrupole moment Q (Stone, IAEA, INDC(NDS)-0833, 2021). A site's number counts its element's sites in the structure's order.", "Spin–orbit coupling is left out, which can move the gradients at and beside Sb. In our tests it moved some heavy elements' by next to nothing, and Bi's in Bi₂Se₃ by over half.", "The gradients are those of the magnetic state, whose order, uneven filling of the orbitals or slight distortion can give a site a gradient or an asymmetry that the structure's symmetry forbids. Where it makes a site's atoms differ, the largest is given. An NQR line leaves out the hyperfine field of that order, which would split it.", "The remaining notes are on the crystal's structure and ground state.", "In our tests on oxides of divalent Mn or Ni, the gap in r²SCAN with a U was mostly too narrow, by up to 1.8 eV.", "r²SCAN+U can choose the wrong magnetic order, or give one to a crystal that really has none."], "caution": "Some of these results are doubtful; see the notes after them.", "values": {"sites": {"Sr": {"Vzz_1e21_V_per_m2": -5.09, "asymmetry": 0.4, "isotope": "87Sr", "quadrupole_coupling_size_MHz": 37.5, "highest_NQR_line_MHz": 6.18}, "La": {"Vzz_1e21_V_per_m2": -11.4, "asymmetry": 0.31, "isotope": "139La", "quadrupole_coupling_size_MHz": 56.9, "highest_NQR_line_MHz": 12.1}, "Mn": {"Vzz_1e21_V_per_m2": 0.46, "asymmetry": 0.88, "isotope": "55Mn", "quadrupole_coupling_size_MHz": 3.67, "highest_NQR_line_MHz": 0.992}, "Sb": {"Vzz_1e21_V_per_m2": 1.04, "asymmetry": 0.91, "Vzz_axis": "at 42° to its shortest bond (to O)", "isotope": "121Sb", "quadrupole_coupling_size_MHz": 13.7, "highest_NQR_line_MHz": 3.68}, "O1": {"Vzz_1e21_V_per_m2": 7.83, "asymmetry": 0.04, "isotope": "17O", "quadrupole_coupling_size_MHz": 4.85, "highest_NQR_line_MHz": 1.45}, "O2": {"Vzz_1e21_V_per_m2": 7.8, "asymmetry": 0.41, "isotope": "17O", "quadrupole_coupling_size_MHz": 4.83, "highest_NQR_line_MHz": 1.4}, "O3": {"Vzz_1e21_V_per_m2": 8.05, "asymmetry": 0.1, "isotope": "17O", "quadrupole_coupling_size_MHz": 4.99, "highest_NQR_line_MHz": 1.49}, "O4": {"Vzz_1e21_V_per_m2": 7.97, "asymmetry": 0.24, "isotope": "17O", "quadrupole_coupling_size_MHz": 4.93, "highest_NQR_line_MHz": 1.46}, "O5": {"Vzz_1e21_V_per_m2": 7.76, "asymmetry": 0.15, "isotope": "17O", "quadrupole_coupling_size_MHz": 4.8, "highest_NQR_line_MHz": 1.43}, "O6": {"Vzz_1e21_V_per_m2": 7.7, "asymmetry": 0.42, "isotope": "17O", "quadrupole_coupling_size_MHz": 4.76, "highest_NQR_line_MHz": 1.38}}}, "structure": {"cell": {"a": 5.692, "b": 5.775, "c": 9.881, "beta": 125.2}, "sites": [["Sr", "2a", 0, 0.2154, 0], ["La", "2a", 0.4805, 0.295, 0.4988], ["Mn", "2a", 0.2421, 0.2454, 0.7503], ["Sb", "2a", 0.743, 0.2477, 0.2506], ["O", "2a", 0.0711, 0.054, 0.296], ["O", "2a", 0.4305, 0.4549, 0.212], ["O", "2a", 0.5061, 0.035, 0.7034], ["O", "2a", 0.5781, 0.2781, 0.0113], ["O", "2a", 0.8904, 0.2282, 0.4892], ["O", "2a", 0.9936, 0.4789, 0.7959]], "relaxed_in": "r²SCAN+U (U = 1.7 eV on Mn)", "starting_structure": "a calculated one from the Materials Project"}, "ground_state": {"method": "r²SCAN+U", "program": "dft", "energy_above_hull_meV_per_atom": 0, "magnetic_order": "antiferromagnetic"}, "notes_on_the_results": {"notes": ["By Löwdin's projections, Sb's p orbital along the axis of Vzz holds 0.60 electrons, and the two across it 0.60 each on average. These counts move charge from anions to cations, so they compare only between sites with like neighbours, and to about 0.03 electron. In our tests an imbalance of under 0.2 electron followed the gradient poorly.", "Where the asymmetry is near 1, Vzz's sign and axis say little."]}, "run_times": {"this_property": ["r²SCAN+U single point with electric field gradients (40 atoms, 75 k-points, spin-polarised): 62 s on 16 vCPUs (AMD EPYC).", "r²SCAN+U single point (40 atoms, 75 k-points, spin-polarised): 78 s on 16 vCPUs (AMD EPYC).", "Together these used 37 vCPU-minutes."]}}